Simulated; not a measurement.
{"formula": "Sr4AmTi5O15", "space_group": "C2/m", "property": "electric field gradients and quadrupole couplings", "method": {"name": "r²SCAN+U (U = 1.4 eV on Ti)", "program": "dft", "known_error": "In our tests on 74 crystals, none a known magnet or with a U, 83 quadrupole couplings lay typically 10% from the measured ones, but small ones can be far off, and in four salts with nearly degenerate d orbitals Fe's Mössbauer splittings were mostly 1.6 to 3 times too large."}, "notes": ["The gradients are for atoms at rest. Vzz is the tensor's principal value of largest size. A coupling is the size of eQVzz/h, for the isotope's tabulated quadrupole moment Q (Stone, IAEA, INDC(NDS)-0833, 2021). A site's number counts its element's sites in the structure's order.", "Spin–orbit coupling is left out, which can move the gradients at and beside Am. In our tests it moved some heavy elements' by next to nothing, and Bi's in Bi₂Se₃ by over half.", "The gradients are those of the magnetic state, whose order, uneven filling of the orbitals or slight distortion can give a site a gradient or an asymmetry that the structure's symmetry forbids. Where it makes a site's atoms differ, the largest is given. An NQR line leaves out the hyperfine field of that order, which would split it.", "The remaining notes are on the crystal's structure and ground state.", "Nearly all the compounds of Am from which the hull is built are copies of like elements' compounds, so a missing competing phase is likelier than usual.", "A partly filled 5f shell has several states in r²SCAN, and a calculation can end in one that is up to 0.1 eV per atom above the lowest, with another gap and another ranking of the magnetic orders. In our tests against measurement, r²SCAN bound trivalent americium too weakly, by about 0.8 eV for each Am atom, and tetravalent by 0.4. So it can make americium divalent where it really isn't.", "The ground state's moments on americium are the spins alone, without the orbital moments that spin–orbit coupling brings. In trivalent americium, the usual kind, the orbital moment cancels the spin, so americium may really have no moment.", "r²SCAN puts the filled 5f levels of americium too high and the empty ones too low, which can close a gap, and then makes its magnetic order unreliable.", "r²SCAN+U can choose the wrong magnetic order, or give one to a crystal that really has none."], "caution": "The crystal's structure or ground state is in some doubt; see the notes after the results.", "values": {"sites": {"Sr1": {"Vzz_1e21_V_per_m2": 0.32, "asymmetry": 0.79, "isotope": "87Sr", "quadrupole_coupling_size_MHz": 2.35, "highest_NQR_line_MHz": 0.371}, "Sr2": {"Vzz_1e21_V_per_m2": 0.27, "asymmetry": 0.1, "isotope": "87Sr", "quadrupole_coupling_size_MHz": 1.99, "highest_NQR_line_MHz": 0.332}, "Am": {"Vzz_1e21_V_per_m2": null}, "Ti1": {"Vzz_1e21_V_per_m2": -0.49, "asymmetry": 0.35, "Vzz_axis": "at 42° to its shortest bond (to O)", "isotope": "49Ti", "quadrupole_coupling_size_MHz": 2.92, "highest_NQR_line_MHz": 0.617}, "Ti2": {"Vzz_1e21_V_per_m2": -0.27, "asymmetry": 0.55, "Vzz_axis": "at 48° to its shortest bond (to O)", "isotope": "49Ti", "quadrupole_coupling_size_MHz": 1.59, "highest_NQR_line_MHz": 0.329}, "Ti3": {"Vzz_1e21_V_per_m2": -0.26, "asymmetry": 0.52, "Vzz_axis": "along b", "isotope": "49Ti", "quadrupole_coupling_size_MHz": 1.53, "highest_NQR_line_MHz": 0.318}, "O1": {"Vzz_1e21_V_per_m2": -1.73, "asymmetry": 0.41, "isotope": "17O", "quadrupole_coupling_size_MHz": 1.07, "highest_NQR_line_MHz": 0.311}, "O2": {"Vzz_1e21_V_per_m2": 1.75, "asymmetry": 0.08, "isotope": "17O", "quadrupole_coupling_size_MHz": 1.08, "highest_NQR_line_MHz": 0.324}, "O3": {"Vzz_1e21_V_per_m2": 1.52, "asymmetry": 0.53, "isotope": "17O", "quadrupole_coupling_size_MHz": 0.942, "highest_NQR_line_MHz": 0.269}, "O4": {"Vzz_1e21_V_per_m2": 1.7, "asymmetry": 0.02, "isotope": "17O", "quadrupole_coupling_size_MHz": 1.05, "highest_NQR_line_MHz": 0.315}, "O5": {"Vzz_1e21_V_per_m2": 1.46, "asymmetry": 0.65, "isotope": "17O", "quadrupole_coupling_size_MHz": 0.902, "highest_NQR_line_MHz": 0.253}, "O6": {"Vzz_1e21_V_per_m2": 1.49, "asymmetry": 0.69, "isotope": "17O", "quadrupole_coupling_size_MHz": 0.921, "highest_NQR_line_MHz": 0.256}}}, "structure": {"cell": {"a": 16.596, "b": 5.53, "c": 6.777, "beta": 105.79}, "sites": [["Sr", "4i", 0.2001, 0, 0.8], ["Sr", "4i", 0.3997, 0, 0.5997], ["Am", "2a", 0, 0, 0], ["Ti", "2c", 0, 0, 0.5], ["Ti", "4i", 0.2, 0, 0.3005], ["Ti", "4i", 0.3998, 0, 0.1], ["O", "2b", 0, 0.5, 0], ["O", "4f", 0.25, 0.25, 0.5], ["O", "4i", 0.0998, 0, 0.4], ["O", "4i", 0.2995, 0, 0.1979], ["O", "8j", 0.0495, 0.249, 0.7019], ["O", "8j", 0.1485, 0.2486, 0.1002]], "relaxed_in": "r²SCAN+U (U = 1.4 eV on Ti)", "starting_structure": "a guess, made by putting other elements into another crystal's structure, with its cell estimated from like compounds, by learned potentials and a fit to DFT's volumes"}, "ground_state": {"method": "r²SCAN+U", "program": "dft", "energy_above_hull_meV_per_atom": 3, "magnetic_order": "ferromagnetic", "kind_of_order_is_decided_in_this_method": false}, "notes_on_the_results": {"notes": ["In 10²¹ V/m², Vzz comes out as +5.83 (asymmetry 0.22) at Am. That isn't given as a value, since the f shell may be partly filled, and this calculation can't be relied on for which of its orbitals are filled.", "At Sr1, Sr2, O1, O2, O3, O4, O5 and O6, a coarser mesh of k-points may change the gradient by up to a quarter, or by 0.04 × 10²¹ V/m² where it is small.", "The remaining notes are on the crystal's structure and ground state.", "The magnetic order is undecided, since the lowest states are too close to rank with confidence.", "The crystal comes out as a metal with its U, which suits insulators: a U favours moments, and an order of charges or orbitals that would open a gap can be missed.", "Spin–orbit coupling takes the ground state's density of states at the Fermi level from 0.17 to 0.25 per eV per atom."]}, "run_times": {"this_property": ["r²SCAN+U single point with electric field gradients, 2 runs (25 atoms, spin-polarised): 74 s (200 k-points) and 2.6 min (384 k-points) on 16 vCPUs (Intel Xeon)."]}}